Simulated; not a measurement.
{"formula": "La2SiO5", "space_group": "P2_1/c", "property": "core-level binding energy in X-ray photoemission", "of": {"line": "O 1s"}, "method": {"name": "HSE06 without the valence electrons' spin–orbit coupling, with a core electron taken out of one atom in a supercell of 64 atoms, and the valence electrons relaxed (ΔSCF)", "program": "dft", "known_error": "In our tests without moments, this calculation in HSE06 missed 25 measured lines of B to Ti by 0.45 eV on average, mostly on the low side."}, "notes": ["The hole leaves the supercell charged. The DFT code adds 0.58 eV for its periodic images, with the electrons' permittivity of 3.6 to 3.7 that it gives in r²SCAN.", "Counted from the valence band's top, an energy tells as much of that top as of the atom's charge, and a spectrum that is counted from the Fermi level would lie higher.", "The sites of O are numbered as the structure lists them, and a value without a site is the mean over its atoms.", "The energies are the calculation's own, with no measured line to set their scale. In the supercell, the DFT code's search for a lower state of the electrons was off. Satellites, vibrations and surfaces are left out.", "The remaining notes are on the crystal's structure and ground state.", "The gap in r²SCAN is typically 20 to 30% too narrow, by our tests."], "caution": "The crystal's structure or ground state is in some doubt; see the notes after the results.", "values": {"binding_energy_from_the_valence_band_top_eV": 526.74, "binding_energy_from_the_valence_band_top_by_site_eV": {"O1": 525.7, "O2": 527.23, "O3": 527.12, "O4": 526.97, "O5": 526.68}, "counted_from": "the valence band's top"}, "structure": {"cell": {"a": 9.307, "b": 7.591, "c": 7.023, "beta": 108.86}, "sites": [["La", "4e", 0.0106, 0.125, 0.233], ["La", "4e", 0.3895, 0.1566, 0.0947], ["Si", "4e", 0.299, 0.5755, 0.0421], ["O", "4e", 0.112, 0.1269, 0.9531], ["O", "4e", 0.1207, 0.6313, 0.9944], ["O", "4e", 0.2916, 0.0725, 0.3674], ["O", "4e", 0.3656, 0.0372, 0.7515], ["O", "4e", 0.4087, 0.7412, 0.0529]], "relaxed_in": "r²SCAN", "starting_structure": "a calculated one from the Materials Project"}, "ground_state": {"method": "r²SCAN", "program": "dft", "energy_above_hull_meV_per_atom": 0, "magnetic_order": "none"}, "notes_on_the_results": {"notes": ["The same calculation in plain r²SCAN gives a mean of 528.12 eV. Part of that difference is the core's own, and alike in all of the element's crystals.", "The energies include +0.07 eV, by which a finer search of the k-points moves their zero in the ground state's own functional.", "The remaining notes are on the crystal's structure and ground state.", "Learned potentials relaxed some other structures of this formula and put them higher, and DFT didn't calculate them, so one may still be lower."]}, "run_times": {"this_property": ["HSE06 single point (32 atoms, 18 k-points): 43 s on 16 vCPUs (AMD EPYC).", "r²SCAN DFPT permittivity and Born charges with their ground state (32 atoms, 24 k-points, further k-points of its own for the field's response): 19 s on 16 vCPUs (AMD EPYC).", "pydefect, image-charge correction: 2 s on 4 vCPUs (AMD EPYC).", "HSE06 ΔSCF core-level binding energy from a ground state and a spin-polarised core-hole run, 5 runs (64 atoms, 9 k-points): 27 to 28 min each on 32 vCPUs (AMD EPYC), summing to 2.3 h.", "r²SCAN single point (32 atoms, 18 k-points): 14 s on 4 vCPUs (AMD EPYC).", "r²SCAN ΔSCF core-level binding energy from a ground state and a spin-polarised core-hole run, 5 runs (64 atoms, 9 k-points): 89 s to 1.8 min each on 16 vCPUs (AMD EPYC), summing to 8.3 min.", "Together these used 76 vCPU-hours."]}}